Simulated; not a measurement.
{"series": "The resistivity of foreign atoms on the Re site of Re2Al", "what_changes": "the foreign element", "about": "These values are gathered from the members' own records, and the series may have further members that aren't given here. A pair of members is compared in the methods that have both. The methods disagree on it if two put it in opposite orders, each by more than any stated margin, and it's otherwise too close to tell if one is within that margin. Signs are counted likewise. A percentage is null where the mean size is within the margin. Agreement between methods doesn't show that they're right.", "quantities": [{"quantity": "the added resistivity in the dilute limit, in µΩ·cm per at.%, as a mean over directions", "methods_and_checks": ["The cold residual resistivity of a lone relaxed defect, by plane-wave PAW DFT, with no spin–orbit coupling. This method passed its lab check on elemental metals. The main method differed from the measured residual resistivities of 67 solutes and vacancies, in 12 elemental metals, by 30% on average, where our limit for passing is 35%. The 6 vacancies were off by a factor of 1.6 on average (5 too high), and the 12 solutes in cobalt by a factor of 1.6 on average (11 too low). The worst was a magnetic solute, too low by a factor of 4.9 in r²SCAN, but within a quarter in three other functionals. The main method differed from 6 less certain values, among them Ru's only two, by a factor of 2.3 on average. We found no measurement for Rh, Ir or a compound."], "members": [{"member": "C bound to a vacancy on the Re site", "r²SCAN": 39.8, "PBEsol": 39.2, "RPBE": 40.3, "LAK": 41.1}, {"member": "N bound to a vacancy on the Re site", "r²SCAN": 34.7, "PBEsol": 34.7, "RPBE": 35.4, "LAK": 35.0}, {"member": "O bound to a vacancy on the Re site", "r²SCAN": 33.3, "PBEsol": 32.6, "RPBE": 33.3, "LAK": 34.9}], "agreement": {"margin": 0.1, "all methods": {"on_each_member's_sign": {"agree": 3, "disagree": 0}, "on_each_pair's_order": {"agree": 2, "disagree": 0, "too_close_to_tell": 1}}, "PBEsol against r²SCAN": {"on_each_member's_sign": {"agree": 3, "disagree": 0}, "on_each_pair's_order": {"agree": 3, "disagree": 0}, "mean_difference": -0.433, "mean_absolute_difference_as_percent_of_the_mean_size": 1.2, "mean_absolute_difference_in_changes_between_members_as_percent_of_their_mean_size": 10.8}, "RPBE against r²SCAN": {"on_each_member's_sign": {"agree": 3, "disagree": 0}, "on_each_pair's_order": {"agree": 3, "disagree": 0}, "mean_difference": 0.4, "mean_absolute_difference_as_percent_of_the_mean_size": 1.1, "mean_absolute_difference_in_changes_between_members_as_percent_of_their_mean_size": 10.8}, "LAK against r²SCAN": {"on_each_member's_sign": {"agree": 3, "disagree": 0}, "on_each_pair's_order": {"agree": 2, "disagree": 0, "too_close_to_tell": 1}, "mean_difference": 1.07, "mean_absolute_difference_as_percent_of_the_mean_size": 3.0, "mean_absolute_difference_in_changes_between_members_as_percent_of_their_mean_size": 20.0}}}]}